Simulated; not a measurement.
{"formula": "Pd2Cu5Ag", "space_group": "I4/mmm", "property": "electric field gradients and quadrupole couplings", "method": {"name": "r²SCAN", "program": "our DFT code", "known_error": "In our tests on 74 crystals, 83 quadrupole couplings of various elements lay typically 10% from the measured ones, and within 25% four times in five, though small ones can be far off."}, "notes": ["The gradients are for atoms at rest. Vzz is the tensor's principal value of largest size. A coupling is the size of eQVzz/h, for the isotope's tabulated quadrupole moment Q (Stone, IAEA, INDC(NDS)-0833, 2021). A site's number counts its element's sites in the structure's order.", "The gradient at Pd is what is left of large parts that cancel. In our repeats of gradients over 0.3 × 10²¹ V/m² that passed our other checks, our DFT code's and VASP's sizes differed by over a quarter at 3 of 36 sites of Pd and 12 of 55 of Pt."], "caution": "Some of these results are doubtful; see the notes after them.", "values": {"sites": {"Pd": {"Vzz_1e21_V_per_m2": -1.12, "asymmetry": 0.31, "isotope": "105Pd", "quadrupole_coupling_size_MHz": 17.8, "highest_NQR_line_MHz": 5.26}, "Cu1": {"Vzz_1e21_V_per_m2": 2.54, "asymmetry": 0.0, "Vzz_axis": "along c", "isotope": "63Cu", "quadrupole_coupling_size_MHz": 13.5, "highest_NQR_line_MHz": 6.74}, "Cu2": {"Vzz_1e21_V_per_m2": 2.46, "asymmetry": 0.11, "Vzz_axis": "at 39° to its shortest bond (to Cu)", "isotope": "63Cu", "quadrupole_coupling_size_MHz": 13.1, "highest_NQR_line_MHz": 6.55}, "Ag": {"Vzz_1e21_V_per_m2": 5.13, "asymmetry": 0.0}}}, "structure": {"cell": {"a": 5.408, "c": 7.182}, "sites": [["Pd", "4c", 0, 0.5, 0], ["Cu", "2a", 0, 0, 0], ["Cu", "8f", 0.25, 0.25, 0.25], ["Ag", "2b", 0, 0, 0.5]], "relaxed_in": "r²SCAN", "starting_structure": "a calculated one from the Alexandria database"}, "ground_state": {"method": "r²SCAN", "program": "our DFT code", "energy_above_hull_meV_per_atom": 52, "magnetic_order": "none"}, "notes_on_the_results": {"notes": ["By Löwdin's projections, Cu1's d orbitals hold 9.80 electrons, and dxy + dx²−y² − (dxz + dyz)/2 − dz² is 0.00, with z along the axis of Vzz; Cu2's d orbitals hold 9.81 electrons, and dxy + dx²−y² − (dxz + dyz)/2 − dz² is 0.00, with z along the axis of Vzz. These counts move charge from anions to cations, so they compare only between sites with like neighbours, and to about 0.03 electron. A positive imbalance makes Vzz more positive, but uneven p orbitals, which aren't counted, often outweigh it.", "At Pd and Ag, a coarser mesh of k-points may change the gradient by up to a quarter, or by 0.04 × 10²¹ V/m² where it is small."]}, "run_times": {"this_property": ["Our DFT code, r²SCAN single point with electric field gradients (8 atoms, 16×16×16 k-mesh): 21 s on 16 vCPUs (AMD EPYC).", "Our DFT code, r²SCAN single point with electric field gradients (8 atoms, 12×12×12 k-mesh): 41 s on 4 vCPUs (AMD EPYC).", "Our DFT code, r²SCAN single point (8 atoms, 10×10×10 k-mesh): 31 s on 4 vCPUs (AMD EPYC).", "Together these used 10 vCPU-minutes."]}}